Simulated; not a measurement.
{"formula": "HgZn3O4", "space_group": "Pmn2_1", "property": "electric field gradients and quadrupole couplings", "method": {"name": "r²SCAN", "program": "dft", "known_error": "These runs use's own PAW data, which differ from the ground state's."}, "notes": ["The gradients are for atoms at rest. Vzz is the tensor's principal value of largest size. A coupling is the size of eQVzz/h, for the isotope's tabulated quadrupole moment Q (Stone, IAEA, INDC(NDS)-0833, 2021). A site's number counts its element's sites in the structure's order.", "Spin–orbit coupling is left out, which can move the gradients at and beside Hg. In our tests it moved some heavy elements' by next to nothing, and Bi's in Bi₂Se₃ by over half.", "We haven't compared a gradient at Hg with measurement, so the known error doesn't cover it.", "The remaining notes are on the crystal's structure and ground state.", "The ground state's two gaps alone don't show whether spin–orbit coupling has inverted the bands.", "The gap of an oxide of Zn, Cd, In or tetravalent Sn in r²SCAN is often half the real one."], "caution": "Some of these results are doubtful; see the notes after them.", "values": {"sites": {"Hg": {"Vzz_1e21_V_per_m2": 2.85, "asymmetry": 0.21, "Vzz_axis": "at 83° to its shortest bond (to O)", "isotope": "201Hg", "quadrupole_coupling_size_MHz": 26.7, "highest_NQR_line_MHz": 13.4}, "Zn1": {"Vzz_1e21_V_per_m2": -2.46, "asymmetry": 0.05, "isotope": "67Zn", "quadrupole_coupling_size_MHz": 7.25, "highest_NQR_line_MHz": 2.18}, "Zn2": {"Vzz_1e21_V_per_m2": 1.59, "asymmetry": 0.72, "isotope": "67Zn", "quadrupole_coupling_size_MHz": 4.7, "highest_NQR_line_MHz": 1.3}, "O1": {"Vzz_1e21_V_per_m2": 1.28, "asymmetry": 0.12, "isotope": "17O", "quadrupole_coupling_size_MHz": 0.792, "highest_NQR_line_MHz": 0.237}, "O2": {"Vzz_1e21_V_per_m2": -1.48, "asymmetry": 0.87, "isotope": "17O", "quadrupole_coupling_size_MHz": 0.915, "highest_NQR_line_MHz": 0.247}, "O3": {"Vzz_1e21_V_per_m2": 1.81, "asymmetry": 0.25, "isotope": "17O", "quadrupole_coupling_size_MHz": 1.12, "highest_NQR_line_MHz": 0.332}}}, "structure": {"cell": {"a": 6.678, "b": 5.775, "c": 5.414}, "sites": [["Hg", "2a", 0, 0.164, 0], ["Zn", "2a", 0, 0.8217, 0.4975], ["Zn", "4b", 0.2487, 0.336, 0.4953], ["O", "2a", 0, 0.1571, 0.423], ["O", "2a", 0, 0.7935, 0.8606], ["O", "4b", 0.2266, 0.6502, 0.3573]], "relaxed_in": "r²SCAN", "starting_structure": "a calculated one from the Alexandria database"}, "ground_state": {"method": "r²SCAN", "program": "dft", "energy_above_hull_meV_per_atom": 54, "magnetic_order": "none"}, "notes_on_the_results": {"notes": ["Where the asymmetry is near 1, Vzz's sign and axis say little."]}, "run_times": {"this_property": ["r²SCAN single point with electric field gradients (16 atoms, 200 k-points): 28 s on 4 vCPUs (Intel Xeon)."]}}